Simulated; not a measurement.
{"formula": "Mg2Cu3Al", "space_group": "P6_3/mmc", "property": "Bader charges", "method": {"name": "r²SCAN, with Bader's analysis of the density", "program": "our DFT code", "known_error": "In our tests on over 100 crystals, our DFT code's and VASP's mean charges of an element differed by 0.01 e in the median, and by about 0.3 e at most, in perchlorates, where our DFT code's match a calculation with all the electrons."}, "notes": ["A Bader charge is not an oxidation state: in a salt it's usually smaller, and in an alloy it also counts how the atoms share the space.", "Our own script averages the atoms' charges, and gives any maximum of the density on a bond between two like atoms of a non-metal or metalloid to those atoms.", "Electrons between the atoms, as in an electride, count as an atom's unless the density has a maximum there."], "values": {"mean_charges_e": {"Mg": 1.57, "Cu": -1.29, "Al": 0.74}, "mean_basin_volumes_Å3": {"Mg": 6.1, "Cu": 20.7, "Al": 13.3}}, "structure": {"cell": {"a": 5.056, "c": 7.912}, "sites": [["Mg", "4f", "1/3", "2/3", 0.0629], ["Cu", "6h", 0.8291, 0.6582, 0.25], ["Al", "2a", 0, 0, 0]], "relaxed_in": "r²SCAN", "starting_structure": "a calculated one from the Alexandria database"}, "ground_state": {"method": "r²SCAN", "program": "our DFT code", "energy_above_hull_meV_per_atom": 0, "magnetic_order": "none"}, "run_times": {"this_property": ["Our DFT code, r²SCAN single point with Bader charges (12 atoms, 700 k-points): 34 s on 4 vCPUs (AMD EPYC)."]}}